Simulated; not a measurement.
{"formula": "Cu3Ga7", "space_group": "Im-3m", "property": "Bader charges", "method": {"name": "r²SCAN, with Bader's analysis of the density", "program": "our DFT code", "known_error": "In our tests on over 100 crystals, our DFT code's and VASP's mean charges of an element differed by 0.01 e in the median, and by about 0.3 e at most, in perchlorates, where our DFT code's match a calculation with all the electrons."}, "notes": ["Sites are numbered by element in the order of the structure's list, and are given only where an element's atoms differ by 0.05 e or more.", "A Bader charge is not an oxidation state: in a salt it's usually smaller, and in an alloy it also counts how the atoms share the space.", "Our own script averages the atoms' charges, and gives any maximum of the density on a bond between two like atoms of a non-metal or metalloid to those atoms.", "Electrons between the atoms, as in an electride, count as an atom's unless the density has a maximum there."], "structure": {"cell": {"a": 8.583}, "sites": [["Cu", "12e", 0.3458, 0, 0], ["Ga", "12d", 0.25, 0, 0.5], ["Ga", "16f", 0.1652, 0.1652, 0.1652]], "relaxed_in": "r²SCAN", "starting_structure": "a calculated one from the Alexandria database"}, "values": {"mean_charges_e": {"Cu": -0.42, "Ga": 0.18}, "charges_of_unlike_sites_e": {"Ga1": 0.26, "Ga2": 0.12}, "mean_basin_volumes_Å3": {"Cu": 14.1, "Ga": 16.6}}, "ground_state": {"method": "r²SCAN", "program": "our DFT code", "energy_above_hull_meV_per_atom": 84, "magnetic_order": "none"}, "run_times": {"this_property": ["Our DFT code, r²SCAN single point with Bader charges (20 atoms, 7×7×7 k-mesh): 49 s on 4 vCPUs (Intel Xeon)."]}}